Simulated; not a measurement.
{"formula": "Y2Si", "space_group": "P-62m", "property": "magnetic ground state among collinear orders", "method": {"name": "r²SCAN", "program": "dft", "known_error": "On metals with no moment on V to Ni or in an f shell in our tests, it told rightly whether a magnet has a net moment or is an antiferromagnet in 4 of 7, gave moments to 7 of 18 that have no magnetic order, and made weak magnets' moments several times too large. Its competing phases and elements may have used any of our builds. Put on one zero, their energies agreed within 0.13 meV per atom in nine of ten, but about one magnetic run in fifty ended in another state."}, "notes": ["The moments are spins alone, and a site's is that within a sphere whose radius is about 0.4 of its atom's shortest bond.", "A label such as Y1 counts that element's sites, in the structure's order.", "The polarisation is averaged over about 0.1 eV.", "r²SCAN can give a metal moments that are too large, or that the real one lacks, and can choose the wrong order."], "caution": "Some of these results are doubtful; see the notes after them.", "values": {"magnetic_order": "ferromagnetic", "kind_of_order_is_decided_in_this_method": true, "net_moment_μB_per_formula_unit": 1.97, "magnetisation_T": 0.3, "site_moments_μB": {"Y1": 0.47, "Y2": 0.38, "Si1": -0.06, "Si2": -0.05}, "spin_polarisation_at_fermi_level_percent": 70, "list_of_orders": [{"order": "parallel spins", "energy_meV_per_magnetic_atom": 0}, {"order": "parallel spins (0.3 μB on only 5/6 of the Y)", "energy_meV_per_magnetic_atom": 30}, {"order": "spins opposed in 2/3 of the Y1–Y2 pairs at 3.40 Å, 2/3 of the Y1–Y1 pairs at 4.13 Å and none of the Y2–Y2 pairs at 4.25 Å (0.3 μB on Y)", "energy_meV_per_magnetic_atom": 33}]}, "structure": {"cell": {"a": 7.886, "c": 4.249}, "sites": [["Y", "3f", 0.4094, 0, 0], ["Y", "3g", 0.7454, 0, 0.5], ["Si", "1a", 0, 0, 0], ["Si", "2d", "1/3", "2/3", 0.5]], "relaxed_in": "r²SCAN", "starting_structure": "a calculated one from the Open Quantum Materials Database"}, "ground_state": {"method": "r²SCAN", "program": "dft", "energy_above_hull_meV_per_atom": 35}, "notes_on_the_results": {"notes": ["By their coarse meshes of k-points, the list's energies can be several meV off.", "This is the lowest state found from ten collinear starts. The list's distances and energies, per Y, are from rougher runs with fewer k-points, on the structure relaxed from parallel spins. With the two compared states relaxed and with the full k-points, the best other state lies 31 meV per Y higher. The list leaves out further states, from +51 up."]}}